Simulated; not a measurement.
{"formula": "Ba2CuSi", "space_group": "Amm2", "property": "plasma frequency and Fermi velocity", "method": {"name": "r²SCAN", "program": "The DFT code and BoltzTraP2 26.3.1", "known_error": "In our tests on 28 metals, its plasma frequencies missed the measured ones by 13% in the median and were mostly too high, most of all in the magnets Fe and FeSn, at 1.7 and 2.6 times the measured."}, "notes": ["BoltzTraP2 interpolated the bands from 714 irreducible k-points. The sums over the Fermi surface are at 300 K, without spin–orbit coupling. The plasma frequency is Drude's, unscreened. All electrons are taken to have one mean free path λ, which isn't calculated. Correlations that make electrons heavier are left out."], "caution": "The crystal's structure or ground state is in some doubt; see the notes after the results.", "structure": {"cell": {"a": 4.441, "b": 5.304, "c": 10.547}, "sites": [["Ba", "2a", 0, 0, 0], ["Ba", "2b", 0.5, 0, 0.3107], ["Cu", "2a", 0, 0, 0.6842], ["Si", "2b", 0.5, 0, 0.6263]], "relaxed_in": "r²SCAN", "starting_structure": "a calculated one from the Alexandria database"}, "values": {"plasma_frequency_eV": 3.06, "rms_fermi_velocity_1e5_m_per_s": 4.11, "resistivity_times_mean_free_path_1e-16_ohm_m2": 21.9, "lowest_plasma_frequency_eV": 1.75, "highest_plasma_frequency_eV": 4.68, "resistivity_times_mean_free_path_along_best_axis_1e-16_ohm_m2": 9.55, "resistivity_times_mean_free_path_along_worst_axis_1e-16_ohm_m2": 63.9}, "ground_state": {"method": "r²SCAN", "program": "dft", "energy_above_hull_meV_per_atom": 47, "magnetic_order": "none"}, "notes_on_the_results": {"notes": ["The plasma frequency is 4.68 eV along a, 1.77 along c and 1.75 along b, with a root mean square of 3.06. On their own k-mesh, these sums have 0.66 states per eV and atom at the Fermi level.", "The resistivity times λ is 9.55 × 10⁻¹⁶ Ω m² along a, 61.5 along c and 63.9 along b, with a harmonic mean of 21.9.", "The remaining notes are on the crystal's structure and ground state.", "Another structure of this formula, one from OQMD in space group R3m, lies 28 meV per atom below the crystal."]}, "run_times": {"this_property": ["r²SCAN single point with band energies, 4 runs (4 atoms, 360 k-points): from 22 s (bands at 125 k-points) to 56 s (bands at 288 k-points) on 4 vCPUs (Intel Xeon), summing to 2.8 min.", "r²SCAN single point with band energies (4 atoms, 360 k-points, bands at 714 k-points): 9 s on 16 vCPUs (AMD EPYC).", "BoltzTraP2, band interpolation and Boltzmann transport, 3 runs (4 atoms, 3 bands): from 3 s (125 irreducible k-points) to 4 s (714 irreducible k-points) on 4 vCPUs (AMD EPYC), summing to 10 s.", "Together these used 14 vCPU-minutes."]}}